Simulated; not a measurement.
{"formula": "TiNbAuZn", "space_group": "Pmmm", "property": "Bader charges", "method": {"name": "r²SCAN, with Bader's analysis of the density", "program": "our DFT code", "known_error": "In our tests on over 100 crystals, our DFT code's and VASP's mean charges of an element differed by 0.01 e in the median, and by about 0.3 e at most, in perchlorates, where our DFT code's match a calculation with all the electrons."}, "notes": ["A Bader charge is not an oxidation state: in a salt it's usually smaller, and in an alloy it also counts how the atoms share the space.", "Our own script averages the atoms' charges, and gives any maximum of the density on a bond between two like atoms of a non-metal or metalloid to those atoms.", "Electrons between the atoms, as in an electride, count as an atom's unless the density has a maximum there.", "The values leave out spin–orbit coupling."], "caution": "The crystal's structure or ground state is in some doubt; see the notes after the results.", "structure": {"cell": {"a": 3.879, "b": 4.078, "c": 4.111}, "sites": [["Ti", "1a", 0, 0, 0], ["Nb", "1f", 0.5, 0.5, 0], ["Au", "1d", 0.5, 0, 0.5], ["Zn", "1g", 0, 0.5, 0.5]], "relaxed_in": "r²SCAN", "starting_structure": "a calculated one from the Alexandria database"}, "values": {"mean_charges_e": {"Ti": 1.23, "Nb": 0.6, "Au": -1.54, "Zn": -0.29}, "mean_basin_volumes_Å3": {"Ti": 10.8, "Nb": 16.5, "Au": 22.9, "Zn": 14.8}}, "ground_state": {"method": "r²SCAN", "program": "our DFT code", "energy_above_hull_meV_per_atom": 85, "magnetic_order": "antiferromagnetic", "kind_of_order_is_decided_in_this_method": false}, "notes_on_the_results": {"notes": ["The remaining notes are on the crystal's structure and ground state.", "The magnetic order is undecided, since the lowest states are too close to rank with confidence. Only some starts reach its moments, and DFT often gives such a metal moments that the real one lacks, so this one's may not be real."]}, "run_times": {"this_property": ["Our DFT code, r²SCAN single point with Bader charges (8 atoms, 1,536 k-points, spin-polarised): 85 s on 16 vCPUs (AMD EPYC)."]}}